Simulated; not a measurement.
{"formula": "C10H14CoN8O2", "space_group": "C2/m", "property": "electric field gradients and quadrupole couplings", "method": {"name": "r²SCAN+rVV10", "program": "dft", "known_error": "In our tests on 74 crystals, none a known magnet or with a U, 83 quadrupole couplings lay typically 10% from the measured ones, but small ones can be far off, and in four salts with nearly degenerate d orbitals Fe's Mössbauer splittings were mostly 1.6 to 3 times too large."}, "notes": ["The gradients are for atoms at rest. Vzz is the tensor's principal value of largest size. A coupling is the size of eQVzz/h, for the isotope's tabulated quadrupole moment Q (Stone, IAEA, INDC(NDS)-0833, 2021). A site's number counts its element's sites in the structure's order.", "The gradients are those of the magnetic state, whose order, uneven filling of the orbitals or slight distortion can give a site a gradient or an asymmetry that the structure's symmetry forbids. Where it makes a site's atoms differ, the largest is given. An NQR line leaves out the hyperfine field of that order, which would split it.", "Our tests had no ²H, and no ¹⁴N in a molecule. Where water or a CH₃, NH₃ or NH₄ group turns, a measured coupling is an average, and can be far smaller.", "The remaining notes are on the crystal's structure and ground state.", "Without a U, the gap in r²SCAN+rVV10 of a compound with moments on an open d shell can be several times too narrow.", "r²SCAN+rVV10 can choose the wrong magnetic order, or give one to a crystal that really has none."], "caution": "Some of these results are doubtful; see the notes after them.", "values": {"sites": {"Co": {"Vzz_1e21_V_per_m2": -12.1, "asymmetry": 0.51, "Vzz_axis": "at 45° to its shortest bond (to N)", "isotope": "59Co", "quadrupole_coupling_size_MHz": 123, "highest_NQR_line_MHz": 25.6}, "C1": {"Vzz_1e21_V_per_m2": 3.58, "asymmetry": 0.65}, "C2": {"Vzz_1e21_V_per_m2": 3.34, "asymmetry": 0.1}, "C3": {"Vzz_1e21_V_per_m2": 3.34, "asymmetry": 0.03}, "C4": {"Vzz_1e21_V_per_m2": -2.65, "asymmetry": 0.13}, "O": {"Vzz_1e21_V_per_m2": -11.9, "asymmetry": 0.63, "isotope": "17O", "quadrupole_coupling_size_MHz": 7.38, "highest_NQR_line_MHz": 2.08}, "N1": {"Vzz_1e21_V_per_m2": -7.13, "asymmetry": 0.16, "isotope": "14N", "quadrupole_coupling_size_MHz": 3.53, "highest_NQR_line_MHz": 2.78}, "N2": {"Vzz_1e21_V_per_m2": 7.88, "asymmetry": 0.39, "isotope": "14N", "quadrupole_coupling_size_MHz": 3.89, "highest_NQR_line_MHz": 3.3}, "N3": {"Vzz_1e21_V_per_m2": -2.9, "asymmetry": 0.89, "isotope": "14N", "quadrupole_coupling_size_MHz": 1.43, "highest_NQR_line_MHz": 1.39}, "H1": {"Vzz_1e21_V_per_m2": 2.47, "asymmetry": 0.07, "isotope": "2H", "quadrupole_coupling_size_MHz": 0.17, "highest_NQR_line_MHz": 0.131}, "H2": {"Vzz_1e21_V_per_m2": 2.84, "asymmetry": 0.08, "isotope": "2H", "quadrupole_coupling_size_MHz": 0.196, "highest_NQR_line_MHz": 0.151}, "H3": {"Vzz_1e21_V_per_m2": 2.73, "asymmetry": 0.08, "isotope": "2H", "quadrupole_coupling_size_MHz": 0.189, "highest_NQR_line_MHz": 0.145}, "H4": {"Vzz_1e21_V_per_m2": 2.67, "asymmetry": 0.08, "isotope": "2H", "quadrupole_coupling_size_MHz": 0.185, "highest_NQR_line_MHz": 0.142}, "H5": {"Vzz_1e21_V_per_m2": 2.78, "asymmetry": 0.07, "isotope": "2H", "quadrupole_coupling_size_MHz": 0.192, "highest_NQR_line_MHz": 0.147}}}, "structure": {"cell": {"a": 12.808, "b": 7.33, "c": 8.014, "beta": 111.77}, "sites": [["Co", "2a", 0, 0, 0], ["C", "4i", 0.1796, 0, 0.3518], ["C", "4i", 0.1657, 0, 0.642], ["C", "4i", 0.3544, 0, 0.612], ["C", "8j", 0.1177, 0.3462, 0.9266], ["O", "4i", 0.0749, 0, 0.2796], ["N", "4i", 0.2323, 0, 0.5287], ["N", "4i", 0.3704, 0, 0.1437], ["N", "8j", 0.1091, 0.2011, 0.9806], ["H", "4i", 0.2334, 0, 0.2724], ["H", "4i", 0.2214, 0, 0.7823], ["H", "4i", 0.3895, 0, 0.5072], ["H", "8j", 0.1164, 0.3788, 0.3042], ["H", "8j", 0.1115, 0.1199, 0.615]], "relaxed_in": "r²SCAN+rVV10", "starting_structure": "a measured one from the Crystallography Open Database"}, "ground_state": {"method": "r²SCAN+rVV10", "program": "dft", "energy_above_hull_meV_per_atom": 232, "magnetic_order": "antiferromagnetic"}, "notes_on_the_results": {"notes": ["By Löwdin's projections, Co's d orbitals hold 7.22 electrons, and dxy + dx²−y² − (dxz + dyz)/2 − dz² is −0.44, with z along the axis of Vzz. These counts move charge from anions to cations, so they compare only between sites with like neighbours, and to about 0.03 electron. A positive imbalance makes Vzz more positive, but uneven p orbitals, which aren't counted, often outweigh it.", "Where the asymmetry is near 1, Vzz's sign and axis say little.", "The remaining notes are on the crystal's structure and ground state.", "Its volume ends 6% smaller than in the measured structure from which it began. The calculation leaves out thermal and zero-point expansion."]}, "run_times": {"this_property": ["r²SCAN+rVV10 single point with electric field gradients (70 atoms, 72 k-points, spin-polarised): 95 s on 16 vCPUs (AMD EPYC).", "r²SCAN+rVV10 single point (70 atoms, 72 k-points, spin-polarised): 1.9 min on 16 vCPUs (AMD EPYC).", "Together these used 56 vCPU-minutes."]}}